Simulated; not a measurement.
{"formula": "C2H8Cl2CoN4S2", "space_group": "Cc", "property": "orbital make-up of the electronic states", "method": {"name": "r²SCAN+rVV10, with Löwdin's projections of the states", "program": "our DFT code", "known_error": "In our tests on 61 crystals, our DFT code and VASP agreed within 0.05 eV on a centre and 1 point on a share nine times in ten, but another choice of orbitals often changes a share by 10 to 60% of itself, and typically moves a centre by 0.1 eV, or by 0.3 for an early metal's d and 0.7 for a metal's p."}, "notes": ["Our DFT code projects the states on free atoms' orbitals, made orthogonal by Löwdin's method, and our own script averages over energy, so counts and shares are approximate.", "A shell's centre is the mean energy of the middle 80% of its filled states, over all its element's atoms, and its marks are the means around their 10% and 90% points. Its count includes its share of the bonds, so a formally empty shell has one too.", "Energies are from the valence-band top, and states are counted down to −12 eV. A shell may have gaps between its marks, so its centre is a mean and needn't be a level. Weight in a distant band can pull a mark far out, and the centre too.", "The shares of the highest filled and the lowest empty state are means over any states that are degenerate with them. Those within 0.3 eV can differ, since a flatter band nearby can outweigh that state.", "The rest of the states lies in shells that aren't named, such as most elements' outer s, or in no orbital, as between the atoms. Most metals' empty p shells aren't projected on, so their neighbours' counts and shares take in part of that weight.", "The remaining notes are on the crystal's structure and ground state.", "Without a U, the gap in r²SCAN+rVV10 of a compound with moments on an open d shell can be several times too narrow.", "r²SCAN+rVV10 can choose the wrong magnetic order, or give one to a crystal that really has none."], "caution": "Some of these results are doubtful; see the notes after them.", "values": {"filled_shells": {"Co 3d": {"electrons_per_atom": 7.4, "centre_eV": -2.29, "lower_mark_eV": -4.5, "upper_mark_eV": -0.4}, "C 2p": {"electrons_per_atom": 1.9, "centre_eV": -6.79, "lower_mark_eV": -10.1, "upper_mark_eV": -4.9}, "N 2p": {"electrons_per_atom": 4.1, "centre_eV": -6.6, "lower_mark_eV": -10.6, "upper_mark_eV": -2.0}, "H 1s": {"electrons_per_atom": 0.5, "centre_eV": -8.77, "lower_mark_eV": -11.3, "upper_mark_eV": -5.9}, "S 3p": {"electrons_per_atom": 4.4, "centre_eV": -2.56, "lower_mark_eV": -5.9, "upper_mark_eV": -0.7}, "Cl 3p": {"electrons_per_atom": 5.6, "centre_eV": -2.96, "lower_mark_eV": -4.3, "upper_mark_eV": -1.5}}, "shares_within_0.3_eV_of_the_valence_band_top_percent": {"Co 3d": 62, "S 3p": 25, "N 2p": 6, "Cl 3p": 6, "C 2p": 1, "the rest": 1}, "shares_within_0.3_eV_of_the_conduction_band_bottom_percent": {"Co 3d": 76, "Cl 3p": 8, "S 3p": 5, "N 2p": 2, "C 2p": 2, "the rest": 5}, "shares_of_the_highest_filled_state_percent": {"Co 3d": 54, "S 3p": 32, "N 2p": 7, "Cl 3p": 6, "C 2p": 1, "the rest": 1}, "shares_of_the_lowest_empty_state_percent": {"Co 3d": 76, "Cl 3p": 9, "N 2p": 4, "C 2p": 4, "S 3p": 2, "the rest": 6}, "other_spins_edge_below_the_valence_band_top_eV": 0.55, "other_spins_edge_above_the_conduction_band_bottom_eV": 1.82, "top_and_bottom_have_opposite_spins": false}, "structure": {"cell": {"a": 8.205, "b": 11.167, "c": 10.724, "beta": 103.46}, "sites": [["Co", "4a", -0.0094, 0.1798, -0.0009], ["C", "4a", 0.1113, 0.2453, 0.526], ["C", "4a", 0.3364, 0.0359, 0.0796], ["N", "4a", 0.0027, 0.1868, 0.577], ["N", "4a", 0.0672, 0.2793, 0.404], ["N", "4a", 0.288, -0.0018, 0.458], ["N", "4a", 0.4937, 0.0166, 0.1427], ["H", "4a", 0.0337, 0.1593, 0.6692], ["H", "4a", 0.0387, 0.4439, 0.7288], ["H", "4a", 0.0752, 0.4748, 0.0994], ["H", "4a", 0.1655, 0.0053, 0.9118], ["H", "4a", 0.1481, 0.3279, 0.3659], ["H", "4a", 0.3677, 0.044, 0.4159], ["H", "4a", 0.3834, 0.3289, 0.0265], ["H", "4a", 0.4524, 0.2396, 0.8482], ["S", "4a", 0.1988, 0.1021, 0.1577], ["S", "4a", 0.3058, 0.2798, 0.6209], ["Cl", "4a", 0.1083, 0.3378, 0.9208], ["Cl", "4a", 0.3841, 0.4392, 0.331]], "relaxed_in": "r²SCAN+rVV10", "starting_structure": "a calculated one from the Materials Cloud three-dimensional crystals database, as copied in the data set Massive Atomic Diversity"}, "ground_state": {"method": "r²SCAN+rVV10", "program": "our DFT code", "energy_above_hull_meV_per_atom": 115, "magnetic_order": "ferromagnetic", "kind_of_order_is_decided_in_this_method": false}, "notes_on_the_results": {"notes": ["What a shell has below the lowest energy that is counted, as in the 2s bands of N, O and F, is left out, so its count can be short. That limit may run through a band here, so the marks and centres of C 2p, N 2p and H 1s may depend on it.", "The remaining notes are on the crystal's structure and ground state.", "The magnetic order is undecided, since the lowest states are too close to rank with confidence.", "The gap depends on the order: in r²SCAN+rVV10 and on the same k-points, another state, with opposed spins and no net moment, has a gap that is 0.09 eV wider."]}, "run_times": {"this_property": ["Our DFT code, r²SCAN+rVV10 single point with density of states (38 atoms, 48 k-points, 486-point k-mesh for the density of states, spin-polarised): 5.1 min on 16 vCPUs (Intel Xeon)."]}}